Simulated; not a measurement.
{"formula": "AuBrF6", "space_group": "P2_1", "property": "lattice thermal conductivity", "of": {"temperature_K": 300}, "method": {"name": "the phonons' Boltzmann equation with three-phonon, four-phonon and isotope scattering, and wave-like tunnelling between branches, on forces from r²SCAN+rVV10", "program": "The DFT code, phono3py 4.13 and FourPhonon 1.3, with our own scripts for the force constants", "known_error": "In our tests near 300 K, some in PBEsol, crystals that were too anharmonic for this method or had imaginary modes came out at 0.3 to 4 times the measured value."}, "notes": ["The crystal is taken as perfectly ordered, and any mixing of its elements on one kind of site, as in a solid solution, would usually lower the conductivity, and greatly if their masses differ widely.", "An element's sites are numbered in the order in which the structure lists them.", "Wavevectors q are in the reciprocal axes of the conventional cell.", "The values leave out spin–orbit coupling.", "The remaining notes are on the crystal's structure and ground state.", "In our tests on compounds of Rh, Ir, Pd, Pt or Au with oxygen or a halogen, the gap in r²SCAN+rVV10 was typically 30 to 50% narrower than HSE06's, which may itself be too wide."], "caution": "Some of these results are doubtful; see the notes after them.", "values": {"conductivity_W_per_m_K": null}, "structure": {"cell": {"a": 5.158, "b": 5.658, "c": 8.436, "beta": 99.61}, "sites": [["Au", "2a", 0.2521, 0, 0.4056], ["Br", "2a", 0.0317, 0.9854, 0.8312], ["F", "2a", 0.1743, 0.8181, 0.2033], ["F", "2a", 0.1994, 0.7143, 0.871], ["F", "2a", 0.2069, 0.7257, 0.5302], ["F", "2a", 0.3013, 0.2798, 0.2745], ["F", "2a", 0.3076, 0.1446, 0.9267], ["F", "2a", 0.3293, 0.1866, 0.596]], "relaxed_in": "r²SCAN+rVV10", "starting_structure": "a calculated one from the Materials Project"}, "ground_state": {"method": "r²SCAN+rVV10", "program": "dft", "energy_above_hull_meV_per_atom": 0, "magnetic_order": "none"}, "notes_on_the_results": {"notes": ["The conductivity isn't settled, since at 300 K the calculated widths of its phonons are on average 9.5% of their frequencies, and we trust this perturbation theory only up to 8%. Without four-phonon scattering, whose calculated rates are unsure once they are so high, the mean width would be 5.2%. The fitted force constants give no imaginary phonon.", "Much of the heat would pass by tunnelling between modes, which this method overestimates in a crystal of weakly bound layers, chains or molecules. The solution itself came to 0.48 W/(m K), as a mean over directions. That and the figures below may be far off, and count as no values. In our tests, crystals that were too anharmonic mostly came out at 0.4 to 0.9 times their measured conductivities, but CuI at 4 times. The force constants were fitted to the forces in 142 randomly displaced supercells, with Born charges found by perturbation theory with r²SCAN.", "By direction, the solution came to 0.32 W/(m K) along a, 0.72 along b and 0.37 along c, and its principal values are 0.27, 0.44 and 0.72. The lowest lies 32° from a. The lowest isn't settled, since much of it is tunnelling between modes, which this method overestimates across weakly bound layers or chains. The middle principal value, 0.44, may be too high, since 62% of it is tunnelling between modes, which this method overestimates across weakly bound chains or molecules.", "The heat capacity is 2.29 MJ/(m³ K). In displacements as large as classical thermal motion's, the cubic forces are 17% of the harmonic ones. The strongest bonds set that figure, which says little of a loosely held atom. Over all the modes, most of which carry little heat, the phonons' widths are on average 9.5% of their frequencies, and would be 5.2% without four-phonon scattering. Four-phonon collisions make 32% of the scattering of those that carry the heat.", "Half of the heat is carried by phonons below 27 cm⁻¹, and nine tenths below 494, in a spectrum that reaches 653 and whose widest gap runs from 360 to 481. Half is carried by free paths of over 1.8 nm, in modes that hold 1.9% of the heat capacity. Half is carried by phonons that are faster than 1.1 km/s, and half by those that live longer than 1.6 ps. These medians follow whichever modes still carry the heat, so more scattering can raise them.", "By frequency, in steps of 100 cm⁻¹ from zero, the shares of the heat are 71, 8, 4, 6, 3 and 5%, with 4% above 600. By branch, counted from the lowest at each wavevector, the first 6 carry 21, 21, 20, 2, 2 and 1%, and the other 42 together 33%.", "These are the 8 modes with the largest shares of the heat on this mesh of 405 wavevectors, each with its number of equivalent wavevectors, its frequency, speed and lifetime, and their joint share: branch 3 at q = (0, 1/9, 0), ×2, 16 cm⁻¹, 2.3 km/s, 12 ps, 3.9%; branch 1 at q = (0, 0, 1/5), ×2, 5 cm⁻¹, 2.2 km/s, 7.6 ps, 2.8%; branch 3 at q = (1/9, 0, 0), ×2, 16 cm⁻¹, 2.2 km/s, 6.2 ps, 2.2%; branch 3 at q = (0, 0, 1/5), ×2, 19 cm⁻¹, 2.2 km/s, 5.2 ps, 2.1%; branch 3 at q = (0, 1/9, 1/5), ×4, 24 cm⁻¹, 1.9 km/s, 3.8 ps, 1.8%; branch 3 at q = (1/9, 1/9, 0), ×4, 21 cm⁻¹, 2.0 km/s, 3.7 ps, 1.8%; branch 2 at q = (1/9, 1/9, 0), ×4, 12 cm⁻¹, 1.3 km/s, 9.1 ps, 1.7%; branch 2 at q = (1/9, 0, 0), ×2, 7 cm⁻¹, 1.2 km/s, 16 ps, 1.7%. The modes nearest Γ also stand for the longer waves that the mesh misses, so their shares, and those of the lowest frequencies, depend on the mesh. The four-phonon rates are sampled at random, so the lifetime and share of a mode that is scattered mostly that way can be far off.", "It would be 40% higher without four-phonon scattering, the same with one isotope of each element, and 1% lower by relaxation times, which treat every collision as resisting the flow. Tunnelling between modes gives 54% of it, or 0.26 W/(m K), which is left out of the shares of the heat above. Our own correction for the longest sound waves, which phono3py's mesh samples poorly, gives 6% of the conductivity. In grains of 100 nm, whose walls scatter every phonon, it is 0.47 W/(m K), or 98% as much. That includes 0.26 W/(m K) of tunnelling, which was calculated again with the walls' scattering added to the modes' widths. Of the heat in those grains, tunnelling aside, half is carried below 29 cm⁻¹ and nine tenths below 496, and the lowest three branches carry 60%. Tunnelling isn't calculated again for the mean values without four-phonon scattering and with one isotope of each element, but is held at 0.26 W/(m K).", "By the fitted force constants, the lowest optical mode at Γ is 39 cm⁻¹, with 43% of its kinetic energy on F (16% on F5), 40% on Br and 17% on Au; and the lowest mode of the waves that double the cell, at q = (1/2, 0, 1/2), is 9 cm⁻¹, moving the atoms mostly along b, with 39% of its kinetic energy on Au, 34% on F and 28% on Br. Under 40 cm⁻¹ the fit can be off by tens of cm⁻¹, and can hide a weak instability. A mode can be low because its atoms are heavy, so these shares needn't show which atom is held most loosely.", "At 300 K its phonons are strongly damped. Heat then also shifts their frequencies, which is left out, and can change the value by a third or more.", "In its harmonic spectrum, by frozen waves, a mode at Γ or on the zone's boundary is too soft, beside the calculation's noise, to be sure of its frequency or that it's real."]}, "run_times": {"this_property": ["Drawing of randomly displaced supercells: 1 s on 4 vCPUs (AMD EPYC).", "r²SCAN+rVV10 single point, 22 runs (48 atoms, 4 k-points): 17 to 23 s each on 4 vCPUs (AMD EPYC), summing to 7.4 min.", "r²SCAN+rVV10 single point, 124 runs: from 4 s (48 atoms, 6 k-points) to 19 s (80 atoms, 6 k-points) on 16 vCPUs (AMD EPYC), summing to 23 min.", "r²SCAN DFPT permittivity and Born charges with their ground state (16 atoms, 72 k-points, further k-points of its own for the field's response): 23 s on 16 vCPUs (AMD EPYC).", "phono3py and FourPhonon, phonon Boltzmann transport with three-phonon scattering and randomly sampled four-phonon processes, after a fit of force constants to given forces (16 atoms, 405 three-phonon q-points): 11 min on 16 vCPUs (AMD EPYC).", "Together these used 9.5 vCPU-hours."]}}